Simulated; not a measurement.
{"formula": "Zr8C5N3", "space_group": "R-3m", "property": "electric field gradients and quadrupole couplings", "method": {"name": "r²SCAN", "program": "dft", "known_error": "In our tests on 74 crystals, 83 quadrupole couplings of various elements lay typically 10% from the measured ones, and within 25% four times in five, though small ones can be far off."}, "notes": ["The gradients are for atoms at rest. Vzz is the tensor's principal value of largest size. A coupling is the size of eQVzz/h, for the isotope's tabulated quadrupole moment Q (Stone, IAEA, INDC(NDS)-0833, 2021). A site's number counts its element's sites in the structure's order."], "values": {"sites": {"Zr1": {"Vzz_1e21_V_per_m2": 0.39, "asymmetry": 0.0, "isotope": "91Zr", "quadrupole_coupling_size_MHz": 1.64, "highest_NQR_line_MHz": 0.493}, "Zr2": {"Vzz_1e21_V_per_m2": -3.97, "asymmetry": 0.09, "isotope": "91Zr", "quadrupole_coupling_size_MHz": 16.9, "highest_NQR_line_MHz": 5.07}, "C1": {"Vzz_1e21_V_per_m2": -0.12, "asymmetry": 0.0}, "C2": {"Vzz_1e21_V_per_m2": 0.1, "asymmetry": 0.0}, "C3": {"Vzz_1e21_V_per_m2": 0.1, "asymmetry": 0.68}, "N": {"Vzz_1e21_V_per_m2": 0.36, "asymmetry": 0.38, "Vzz_axis": "at 70° to its shortest bond (to Zr)", "isotope": "14N", "quadrupole_coupling_size_MHz": 0.18, "highest_NQR_line_MHz": 0.152}}}, "structure": {"cell": {"a": 6.599, "c": 16.167}, "sites": [["Zr", "6c", 0, 0, 0.2489], ["Zr", "18h", 0.1663, 0.8337, 0.0837], ["C", "3a", 0, 0, 0], ["C", "3b", 0, 0, 0.5], ["C", "9d", 0.5, 0, 0.5], ["N", "9e", 0.5, 0, 0]], "relaxed_in": "r²SCAN", "starting_structure": "a guess, made by putting other elements into another crystal's structure, and relaxing or resizing it with learned potentials"}, "ground_state": {"method": "r²SCAN", "program": "dft", "energy_above_hull_meV_per_atom": 6, "magnetic_order": "none"}, "notes_on_the_results": {"notes": ["By Löwdin's projections, N's p orbital along the axis of Vzz holds 1.42 electrons, and the two across it 1.42 each on average. These counts move charge from anions to cations, so they compare only between sites with like neighbours, and to about 0.03 electron. In our tests an imbalance of under 0.2 electron followed the gradient poorly.", "At Zr1, Zr2, C1, C2 and C3, a coarser mesh of k-points may change the gradient by up to a quarter, or by 0.04 × 10²¹ V/m² where it is small."]}, "run_times": {"this_property": ["r²SCAN single point with electric field gradients (16 atoms, 1,024 k-points): 14 s on 16 vCPUs (Intel Xeon).", "r²SCAN single point with electric field gradients (16 atoms, 432 k-points): 12 s on 4 vCPUs (AMD EPYC).", "r²SCAN single point (16 atoms, 432 k-points): 20 s on 4 vCPUs (AMD EPYC).", "Together these used 5.9 vCPU-minutes."]}}